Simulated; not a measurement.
{"formula": "RaSr5O6", "space_group": "C2/m", "property": "spin–orbit splittings at the band edges", "method": {"name": "r²SCAN with spin–orbit coupling", "program": "dft", "known_error": "In our tests on 11 semiconductors with no atom heavier than tellurium, r²SCAN's split-off energies were typically 5% under the measured ones (in Carrier and Wei, arXiv:cond-mat/0403409), while its gaps are usually too narrow, and its spin splittings have had only one test against measurement (Sakano et al., arXiv:1205.3005)."}, "notes": ["The bands, and so the gap, were made self-consistent with spin–orbit coupling, with no atom moved.", "The crystal has an inversion, which with time reversal keeps every level twofold, so no band's spins are split.", "Coordinates of k are in the reciprocal axes of the conventional cell.", "The remaining notes are on the crystal's structure and ground state.", "Nearly all the compounds of Ra from which the hull is built are copies of like elements' compounds, so a missing competing phase is likelier than usual.", "The gap in r²SCAN is typically 20 to 30% too narrow, by our tests."], "structure": {"cell": {"a": 6.45, "b": 11.176, "c": 6.434, "beta": 109.52}, "sites": [["Ra", "2a", 0, 0, 0], ["Sr", "2d", 0, 0.5, 0.5], ["Sr", "4g", 0, 0.3336, 0], ["Sr", "4h", 0, 0.1691, 0.5], ["O", "4i", 0.2642, 0, 0.741], ["O", "8j", 0.2391, 0.3246, 0.7442]], "relaxed_in": "r²SCAN", "starting_structure": "a guess, made by putting other elements into another crystal's structure, with its cell estimated from like compounds, by learned potentials and a fit to DFT's volumes"}, "values": {"r²SCAN_gap_without_the_coupling_eV": 3.32, "r²SCAN_gap_with_the_coupling_eV": 3.24, "valence_top_at": "zone-boundary point k = (0.5, 0.5, −0.5)", "conduction_bottom_at": "zone-boundary point k = (0, 1, 0)", "valence_spin_splitting_meV": 0, "valence_spin_splitting_coefficient_α_eV_Å": 0, "conduction_spin_splitting_meV": 0, "conduction_spin_splitting_coefficient_α_eV_Å": 0}, "ground_state": {"method": "r²SCAN", "program": "dft", "energy_above_hull_meV_per_atom": 33, "magnetic_order": "none"}, "notes_on_the_results": {"notes": ["Without the coupling, the valence edge at the zone-boundary point k = (0.5, 0.5, −0.5) has three levels within 285 meV. With it, the second pair of levels there lies 185 meV lower than the first, and the third 521 meV lower. The closest fit to one threefold level has a split-off energy of 382 meV. That doesn't count as a value, since without the coupling another level lies only 256 meV beyond them, and may be among those pairs.", "Without the coupling, the conduction edge isn't a threefold level that lies clear of the other bands, so it gets no split-off energy."]}, "run_times": {"this_property": ["r²SCAN+SOC single point with band energies (12 atoms, 36 k-points, with a search for the band edges over many further k-points): 6.0 min on 16 vCPUs (Intel Xeon)."]}}